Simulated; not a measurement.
{"formula": "Sr6Se5", "space_group": "C2/m", "property": "spin–orbit splittings at the band edges", "method": {"name": "r²SCAN with spin–orbit coupling", "program": "dft", "known_error": "In our tests on 11 semiconductors with no atom heavier than tellurium, r²SCAN's split-off energies were typically 5% under the measured ones (in Carrier and Wei, arXiv:cond-mat/0403409), while its gaps are usually too narrow, and its spin splittings have had only one test against measurement (Sakano et al., arXiv:1205.3005)."}, "notes": ["The bands, and so the gap, were made self-consistent with spin–orbit coupling, with no atom moved.", "The crystal has an inversion, which with time reversal keeps every level twofold, so no band's spins are split.", "Coordinates of k are in the reciprocal axes of the conventional cell."], "caution": "The crystal's structure or ground state is in some doubt; see the notes after the results.", "structure": {"cell": {"a": 7.625, "b": 13.206, "c": 7.627, "beta": 109.5}, "sites": [["Sr", "4i", 0.252, 0, 0.7492], ["Sr", "8j", 0.2482, 0.3346, 0.7484], ["Se", "2a", 0, 0, 0], ["Se", "4g", 0, 0.3322, 0], ["Se", "4h", 0, 0.1665, 0.5]], "relaxed_in": "r²SCAN+rVV10", "starting_structure": "a guess, made by putting other elements into a known structure and scaling its cell"}, "values": {"r²SCAN_gap_without_the_coupling_eV": 0.43, "r²SCAN_gap_with_the_coupling_eV": 0.43, "valence_top_at": "near k = (0.42, 0.06, 0.23)", "conduction_bottom_at": "zone-boundary point k = (0, 1, 0)", "valence_spin_splitting_meV": 0, "valence_spin_splitting_coefficient_α_eV_Å": 0, "conduction_spin_splitting_meV": 0, "conduction_spin_splitting_coefficient_α_eV_Å": 0}, "ground_state": {"method": "r²SCAN+rVV10", "program": "dft", "energy_above_hull_meV_per_atom": 43, "magnetic_order": "none"}, "notes_on_the_results": {"notes": ["Without the coupling, neither edge is a threefold level that lies clear of the other bands, so no split-off energy is given.", "The remaining notes are on the crystal's structure and ground state.", "In r²SCAN+rVV10, a gap as narrow as this crystal's is often half the real one, or less."]}, "run_times": {"this_property": ["r²SCAN single point, 2 runs (11 atoms): 12 s (3×3×3 k-mesh) and 17 s (96 k-points) on 4 vCPUs (AMD EPYC).", "r²SCAN single point with band energies, 2 runs (11 atoms, 4×4×4 k-mesh): 10 s (bands at 45 k-points) and 15 s (bands at 95 k-points) on 16 vCPUs (AMD EPYC).", "r²SCAN+SOC single point with band energies (11 atoms, 36 k-points, with a search for the band edges over many further k-points): 20 s on 16 vCPUs (AMD EPYC).", "Together these used 14 vCPU-minutes."]}}